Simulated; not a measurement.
{"property": "core-level binding energies and their shifts (XPS)", "surface": "hydroxylated monoclinic HfO₂(-111), with 2.3 terminal OH and 2.3 bridging OH per nm²", "species": "The face's own top atoms, with nothing added.", "structure_from": "r²SCAN+rVV10 in our DFT code relaxed it.", "series": ["Core levels of hydroxylated crystalline oxides, changing the oxide", "Core levels of hydroxylated HfO₂, changing its form and face", "Core levels of the metals, nitrides and oxides that meet in selective deposition, changing the surface", "Core levels of monoclinic HfO₂(-111), changing how the surface is ended"], "slab": "The slab was cut from the bulk crystal, with 3 trilayers, of which the lowest is held. Water was split on it, at places that were sought with the learned potential PET-MAD and ranked in r²SCAN+rVV10. Its back has the same ending, which is held too. Here its cell has 12 H, 78 O and 36 Hf in all, on 1.31 nm². A terminal OH can lean over to bridge two Hf at almost no change of energy, so an adsorbate can move it. On the like face of ZrO₂ every OH is bridging.", "definition": "A binding energy is the energy that takes one electron out of that atom's core shell, with the other electrons relaxed and the nuclei held, as in the main line of an X-ray photoelectron spectrum (XPS). It counts from the clean face's vacuum level, with the substrate's own lines held where they are on the clean face, as spectra are aligned in practice. A measured spectrum counts from the sample's Fermi level, and so lies several eV lower, so it's the distances between the lines here, the substrate's included, that compare with one. A shift is this line less the other, so that a positive one is a higher binding energy. Its initial-state part is the change in the depth of the shell's Kohn–Sham level without a hole, and its final-state part is the rest, which is negative where the hole is better screened. Satellites, multiplets and vibrations are left out.", "method": "Plane-wave PAW DFT in VASP 6.6.1, in r²SCAN, HSE06 and PBEsol, all on that one structure, with a cutoff of 450 eV, real-space projectors, Gaussian smearing of 0.05 eV, the Γ point, and the Coulomb kernel cut off across the vacuum. The PAW files are H, O and Hf_sv_GW. Each energy is the difference of two self-consistent total energies, with and without the hole (ΔSCF). The hole is spherical and has no spin, and the rest of the core is frozen. The runs have no spin. The electron leaves the slab. Our own classical correction turns the thin slab, with a hole in every cell, into a thick solid with one hole. It treats the hole as a charge in a layered dielectric (after Komsa and Pasquarello, Phys. Rev. Lett. 110, 095505, 2013), whose permittivity is the slab's own answer to a field in r²SCAN. With a hole the bands' fillings are held, with few or no empty bands, so VASP's warnings of too few bands and of their order are expected. The energy is minimised until a step gains under 3 meV, or for at most 16 steps (twice, if those still gain over 30), in PBEsol from the ground state's orbitals, and then in each other functional from the last one's. That aims at the state which grows out of the ground state, though where the hole pulls an empty level down, electrons can drift into it. Charges are Bader's, from critic2, and count the hole's own. They're only a rough guide to a shift, since a hole makes its atom's basin swell, and the border between two atoms of one element moves easily. A bond here is a distance within about 0.4 Å of the sum of two covalent radii.", "scale": "The calculation gives only differences, so each functional is made to match one measured line of each element, which no shift depends on: O 1s at 539.9 eV in H2O gas (as given by Ozaki et al., 2016); Hf 4f7/2 at 14.2 eV from the Fermi level in hafnium (as given by the X-Ray Data Booklet), with HSE06 made to match r²SCAN on HfCl4 gas instead. ", "known_errors": "Our lab check was on OH, water and small molecules on oxides, half of them on TiO₂. r²SCAN missed 14 measured shifts between two lines of one element in one sample by 0.30 eV on average, or 11% of their mean size (HSE06 by 0.31 eV and PBEsol by 0.29 eV), and by 1.1 at most, and had the right sign in 14 of the 14 of 0.2 eV or more. It missed 4 distances between lines of unlike elements by 0.34 eV on average, or 0.16% (HSE06 by 0.26 eV and PBEsol by 0.53 eV), and by 0.5 at most. That met our own marks. It had no case like this one, with such a species on this sort of substrate, so these values' errors may be larger. A transition metal's own line in a compound is less sure: r²SCAN missed 6 measured shifts of Ti, Cr, Fe and Co between gases by 0.45 eV on average, or 18% (HSE06 by 0.30 eV). The scale of Hf is set in a metallic crystal, and carries over to other materials less well. On such scales r²SCAN's binding energies of gases were off from measurements by -0.1 to +0.1 eV for Sn, -1.2 to -0.3 eV for Ti, -1.1 to -0.3 eV for Cr, +0.3 to +0.4 eV for Fe and +0.2 to +0.9 eV for Co (at most 0.3%), and no other element was tested. A distance between such a line and another element's has that error too, and shifts between like compounds should be surer. On the molecules by which we chose the PAW files, r²SCAN's shifts differed on average from those of all-electron PySCF, whose whole core relaxes, by 0.03 eV for O (2%; 8 molecules; 0.05 eV in the final-state part alone) and 0.04 eV for Hf (2%; 3 molecules; 0.25 eV in the final-state part alone). In tests on a few insulators and semiconductors, a line moved by 0.03 eV on average and 0.16 at most with the holes twice as far apart, at the same coverage (21 holes, in PBEsol); by 0.03 eV on average and 0.10 at most with a thicker slab (9 holes, in PBEsol); by 0.01 eV on average and 0.08 at most with a finer k-mesh (15 holes, in PBEsol); by 0.03 eV on average and 0.13 at most with a cutoff of 600 eV and exact projectors (9 holes, in r²SCAN). Between our thin slabs of one compound, the distance of the substrate's own lines from each other varies by up to about 0.4 eV (0.7 in SrTiO₃). A line also depends on its structure: bonds 0.02 Å shorter moved one molecule's Hf 4f by 0.22 eV.", "substrate": {"about": "Its own lines are of a hole on one atom near the clean slab's middle, which is only 5 Å under its outermost atoms, moved by their initial-state shifts to the mean of that element's atoms there.", "binding_energy_eV": {"Hf 4f7/2": {"r²SCAN": 21.33, "HSE06": 21.31, "PBEsol": 20.97}, "O 1s": {"r²SCAN": 535.2, "HSE06": 535.2, "PBEsol": 535.35}}, "standard_deviation_of_those_atoms'_levels_in_r²SCAN_eV": {"Hf": 0.05, "O": 0.21}, "electronic_permittivity_in_the_slab's_middle_in_r²SCAN": 4.4}, "lines": [{"line": "O 1s", "atom": "O1", "which_is": "O bonded to H and Hf", "atoms_like_it_with_itself": 3, "bond_lengths_ang": {"H": [0.96], "Hf": [2.03]}, "hydrogen_bonds": ["accepted from O, 1.74 Å from the H"], "height_over_the_clean_face's_outermost_heavy_atom_ang": 0.0, "binding_energy_eV": {"r²SCAN": 535.96, "HSE06": 535.93, "PBEsol": 536.02}, "shifts": [{"from": "the substrate's own line", "eV": {"r²SCAN": 0.75, "HSE06": 0.73, "PBEsol": 0.67}, "initial-state_part_in_r²SCAN_eV": -0.38, "final-state_part_in_r²SCAN_eV": 1.13}], "in_r²SCAN": {"bader_charge_without_and_with_the_hole_e": [-1.27, -0.77], "correction_for_the_hole's_images_already_included_eV": 2.43}}, {"line": "Hf 4f7/2", "atom": "Hf2", "which_is": "Hf bonded to 7 O", "atoms_like_it_with_itself": 3, "bond_lengths_ang": {"O": "2.03 to 2.33"}, "height_over_the_clean_face's_outermost_heavy_atom_ang": -1.9, "binding_energy_eV": {"r²SCAN": 21.28, "HSE06": 21.26, "PBEsol": 20.92}, "shifts": [{"from": "the substrate's own line", "eV": {"r²SCAN": -0.05, "HSE06": -0.05, "PBEsol": -0.05}, "initial-state_part_in_r²SCAN_eV": -0.22, "final-state_part_in_r²SCAN_eV": 0.17}], "in_r²SCAN": {"bader_charge_without_and_with_the_hole_e": [2.65, 2.79], "correction_for_the_hole's_images_already_included_eV": 2.24}}, {"line": "Hf 4f7/2", "atom": "Hf3", "which_is": "Hf bonded to 7 O", "atoms_like_it_with_itself": 3, "bond_lengths_ang": {"O": "2.07 to 2.24"}, "height_over_the_clean_face's_outermost_heavy_atom_ang": -2.2, "binding_energy_eV": {"r²SCAN": 21.59, "HSE06": 21.58, "PBEsol": 21.22}, "shifts": [{"from": "the substrate's own line", "eV": {"r²SCAN": 0.27, "HSE06": 0.28, "PBEsol": 0.25}, "initial-state_part_in_r²SCAN_eV": 0.16, "final-state_part_in_r²SCAN_eV": 0.11}], "in_r²SCAN": {"bader_charge_without_and_with_the_hole_e": [2.65, 2.79], "correction_for_the_hole's_images_already_included_eV": 2.2}}, {"line": "O 1s", "atom": "O4", "which_is": "O bonded to H and 2 Hf", "atoms_like_it_with_itself": 3, "bond_lengths_ang": {"H": [0.99], "Hf": [2.12, 2.17]}, "hydrogen_bonds": ["donated to O, 1.74 Å from the H"], "height_over_the_clean_face's_outermost_heavy_atom_ang": -0.6, "binding_energy_eV": {"r²SCAN": 536.22, "HSE06": 536.22, "PBEsol": 536.25}, "shifts": [{"from": "the substrate's own line", "eV": {"r²SCAN": 1.02, "HSE06": 1.02, "PBEsol": 0.9}, "initial-state_part_in_r²SCAN_eV": 0.13, "final-state_part_in_r²SCAN_eV": 0.89}], "in_r²SCAN": {"bader_charge_without_and_with_the_hole_e": [-1.37, -0.83], "correction_for_the_hole's_images_already_included_eV": 2.33}}, {"line": "O 1s", "atom": "O5", "which_is": "O bonded to 3 Hf", "atoms_like_it_with_itself": 3, "bond_lengths_ang": {"Hf": [2.15, 2.16, 2.19]}, "height_over_the_clean_face's_outermost_heavy_atom_ang": -1.3, "binding_energy_eV": {"r²SCAN": 534.75, "HSE06": 534.73, "PBEsol": 534.9}, "shifts": [{"from": "the substrate's own line", "eV": {"r²SCAN": -0.46, "HSE06": -0.46, "PBEsol": -0.45}, "initial-state_part_in_r²SCAN_eV": -0.49, "final-state_part_in_r²SCAN_eV": 0.03}], "in_r²SCAN": {"bader_charge_without_and_with_the_hole_e": [-1.35, -0.81], "correction_for_the_hole's_images_already_included_eV": 2.26}}, {"line": "O 1s", "atom": "O6", "which_is": "O bonded to 3 Hf", "atoms_like_it_with_itself": 3, "bond_lengths_ang": {"Hf": [2.08, 2.12, 2.23]}, "height_over_the_clean_face's_outermost_heavy_atom_ang": -1.2, "binding_energy_eV": {"r²SCAN": 535.15, "HSE06": 535.15, "PBEsol": 535.28}, "shifts": [{"from": "the substrate's own line", "eV": {"r²SCAN": -0.06, "HSE06": -0.04, "PBEsol": -0.07}, "initial-state_part_in_r²SCAN_eV": -0.11, "final-state_part_in_r²SCAN_eV": 0.05}], "in_r²SCAN": {"bader_charge_without_and_with_the_hole_e": [-1.32, -0.79], "correction_for_the_hole's_images_already_included_eV": 2.25}}, {"line": "Hf 4f7/2", "atom": "Hf7", "which_is": "Hf bonded to 6 O", "atoms_like_it_with_itself": 6, "bond_lengths_ang": {"O": [1.98, 2.1, 2.12, 2.13, 2.16, 2.24]}, "height_over_the_clean_face's_outermost_heavy_atom_ang": -1.9, "binding_energy_eV": {"r²SCAN": 21.52, "HSE06": 21.51, "PBEsol": 21.18}, "shifts": [{"from": "the substrate's own line", "eV": {"r²SCAN": 0.19, "HSE06": 0.21, "PBEsol": 0.2}, "initial-state_part_in_r²SCAN_eV": 0.09, "final-state_part_in_r²SCAN_eV": 0.1}], "in_r²SCAN": {"bader_charge_without_and_with_the_hole_e": [2.62, 2.76], "correction_for_the_hole's_images_already_included_eV": 2.2}}, {"line": "O 1s", "atom": "O8", "which_is": "O bonded to 4 Hf", "atoms_like_it_with_itself": 6, "bond_lengths_ang": {"Hf": [2.13, 2.19, 2.19, 2.2]}, "height_over_the_clean_face's_outermost_heavy_atom_ang": -2.8, "binding_energy_eV": {"r²SCAN": 535.51, "HSE06": 535.54, "PBEsol": 535.64}, "shifts": [{"from": "the substrate's own line", "eV": {"r²SCAN": 0.31, "HSE06": 0.34, "PBEsol": 0.3}, "initial-state_part_in_r²SCAN_eV": 0.17, "final-state_part_in_r²SCAN_eV": 0.14}], "in_r²SCAN": {"bader_charge_without_and_with_the_hole_e": [-1.36, -0.83], "correction_for_the_hole's_images_already_included_eV": 2.17}}, {"line": "O 1s", "atom": "O9", "which_is": "O bonded to 3 Hf", "atoms_like_it_with_itself": 3, "bond_lengths_ang": {"Hf": [2.05, 2.07, 2.13]}, "height_over_the_clean_face's_outermost_heavy_atom_ang": -2.0, "binding_energy_eV": {"r²SCAN": 534.75, "HSE06": 534.74, "PBEsol": 534.92}, "shifts": [{"from": "the substrate's own line", "eV": {"r²SCAN": -0.45, "HSE06": -0.45, "PBEsol": -0.43}, "initial-state_part_in_r²SCAN_eV": -0.62, "final-state_part_in_r²SCAN_eV": 0.17}], "in_r²SCAN": {"bader_charge_without_and_with_the_hole_e": [-1.29, -0.79], "correction_for_the_hole's_images_already_included_eV": 2.22}}, {"line": "O 1s", "atom": "O10", "which_is": "O bonded to 3 Hf", "atoms_like_it_with_itself": 3, "bond_lengths_ang": {"Hf": [2.07, 2.1, 2.15]}, "height_over_the_clean_face's_outermost_heavy_atom_ang": -1.7, "binding_energy_eV": {"r²SCAN": 535.11, "HSE06": 535.1, "PBEsol": 535.24}, "shifts": [{"from": "the substrate's own line", "eV": {"r²SCAN": -0.09, "HSE06": -0.09, "PBEsol": -0.11}, "initial-state_part_in_r²SCAN_eV": -0.23, "final-state_part_in_r²SCAN_eV": 0.14}], "in_r²SCAN": {"bader_charge_without_and_with_the_hole_e": [-1.31, -0.79], "correction_for_the_hole's_images_already_included_eV": 2.23}}, {"line": "O 1s", "atom": "O11", "which_is": "O bonded to 3 Hf", "atoms_like_it_with_itself": 3, "bond_lengths_ang": {"Hf": [1.99, 2.05, 2.16]}, "height_over_the_clean_face's_outermost_heavy_atom_ang": -3.2, "binding_energy_eV": {"r²SCAN": 535.19, "HSE06": 535.18, "PBEsol": 535.33}, "shifts": [{"from": "the substrate's own line", "eV": {"r²SCAN": -0.01, "HSE06": -0.01, "PBEsol": -0.02}, "initial-state_part_in_r²SCAN_eV": -0.11, "final-state_part_in_r²SCAN_eV": 0.1}], "in_r²SCAN": {"bader_charge_without_and_with_the_hole_e": [-1.28, -0.78], "correction_for_the_hole's_images_already_included_eV": 2.16}}], "agreement_of_the_functionals": {"shifts_whose_sign_they_agree_on": 7, "shifts_whose_sign_they_disagree_on": 0, "other_shifts_within_0.1_eV_of_zero_in_one_or_more": 4, "their_mean_span": "0.03 eV, or 10% of the shifts' mean size"}, "structure": {"about": "In Å, with z along the outward normal. The atoms with lines are numbered, and the slab's nearest atoms follow.", "cell_ang": [[11.87, 0.0, 0.0], [-4.945, 11.033, 0.0], [0.0, 0.0, 22.0]], "atoms": ["O1 0.00 0.00 0.00", "Hf2 0.29 0.59 -1.93", "Hf3 0.43 4.02 -2.22", "O4 5.65 8.73 -0.63", "O5 3.02 7.59 -1.33", "O6 8.49 7.68 -1.16", "Hf7 3.46 5.55 -1.92", "O8 2.16 9.54 -2.81", "O9 10.82 7.41 -1.99", "O10 5.47 6.11 -1.73", "O11 10.55 4.88 -3.15", "H 0.78 -0.04 0.56", "H 6.16 9.48 -0.23", "O 3.51 5.35 -3.88", "Hf 9.57 5.81 -1.69", "Hf 10.57 4.62 -5.19", "Hf 6.70 7.70 -2.22", "O -1.71 0.06 -1.99", "Hf 12.82 7.95 -1.93", "O -0.79 2.44 -1.73", "O 2.23 4.01 -1.16", "O 0.73 -1.35 -2.65", "Hf 9.72 9.23 -1.92", "Hf 3.97 9.49 -1.69", "O 4.56 3.73 -1.99", "Hf 6.55 4.27 -1.93", "O -0.62 5.06 -0.63", "O 0.73 4.14 -4.37", "Hf 1.87 9.52 -4.98", "O 1.50 2.19 -2.81", "O 2.36 0.23 -1.33", "Hf 1.09 11.38 -2.22", "O 1.39 6.00 -2.65", "O -0.07 0.62 -4.23", "H 13.31 7.32 0.56"]}, "run_times": ["the ground state of a slab in VASP, in PBEsol and then r²SCAN and then HSE06, with its answer to a field (126 atoms): 3,701 s on 16 vCPUs (AMD EPYC).", "a core hole of a slab in VASP, in PBEsol and then r²SCAN and then HSE06, 13 runs (126 atoms): 1,636 to 2,909 s each on 16 vCPUs (AMD EPYC, Intel Xeon)."]}